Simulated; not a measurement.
{"formula": "K4CaBr6", "space_group": "R-3c", "property": "Bader charges", "method": {"name": "r²SCAN+rVV10, with Bader's analysis of the density", "program": "our DFT code", "known_error": "In our tests on over 100 crystals, our DFT code's and VASP's mean charges of an element differed by 0.01 e in the median, and by about 0.3 e at most, in perchlorates, where our DFT code's match a calculation with all the electrons."}, "notes": ["A Bader charge is not an oxidation state: in a salt it's usually smaller, and in an alloy it also counts how the atoms share the space.", "Our own script averages the atoms' charges, and gives any maximum of the density on a bond between two like atoms of a non-metal or metalloid to those atoms.", "The remaining notes are on the crystal's structure and ground state.", "The gap of a halide in r²SCAN+rVV10 is typically 25 to 35% too narrow, by our tests."], "structure": {"cell": {"a": 12.746, "c": 15.639}, "sites": [["K", "6a", 0, 0, 0.25], ["K", "18e", 0.3791, 0, 0.25], ["Ca", "6b", 0, 0, 0], ["Br", "36f", 0.033, 0.1972, 0.3936]], "relaxed_in": "r²SCAN+rVV10", "starting_structure": "a calculated one from the Alexandria database"}, "values": {"mean_charges_e": {"K": 0.85, "Ca": 1.53, "Br": -0.82}, "mean_basin_volumes_Å3": {"K": 22.1, "Ca": 13.2, "Br": 42.7}}, "ground_state": {"method": "r²SCAN+rVV10", "program": "our DFT code", "energy_above_hull_meV_per_atom": 8, "magnetic_order": "none"}, "notes_on_the_results": {"notes": ["The basins leave out 2% of the cell, where the density is under 0.001 electrons per bohr³."]}, "run_times": {"this_property": ["Our DFT code, r²SCAN+rVV10 single point with Bader charges (22 atoms, 54 k-points): 26 s on 16 vCPUs (Intel Xeon)."]}}